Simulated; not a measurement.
{"series": "Fe adatoms on faces of Co", "what_changes": "the face", "about": "These values are gathered from the members' own records, and the series may have further members that aren't given here. A pair of members is compared in the methods that have both. The methods disagree on it if two put it in opposite orders, each by more than any stated margin, and it's otherwise too close to tell if one is within that margin. Signs are counted likewise. A percentage is null where the mean size is within the margin. Agreement between methods doesn't show that they're right.", "quantities": [{"quantity": "barrier for hopping, in the easiest direction, in eV", "methods_and_checks": ["Plane-wave PAW in the DFT code. Sites and paths were searched on a learned potential that was corrected to each member's first method, and were converged in every semilocal one, while any hybrid's values are single points. A barrier for hopping is the highest saddle on the lowest route that was found from the adatom's lowest site to a copy of it, less that site's energy. On flat faces, mostly of metals, r²SCAN+rVV10's barriers have a median error of 26% against 87 measurements, which misses our mark of 20%."], "members": [{"member": "Co(0001)", "RPBE": 0.132, "r²SCAN+rVV10": 0.107}, {"member": "Co(10-10)", "RPBE": 0.101, "r²SCAN+rVV10": 0.069}, {"member": "fcc Co(100)", "note": "Its own record lists a doubt.", "RPBE": 0.612, "r²SCAN+rVV10": 0.559}, {"member": "fcc Co(111)", "RPBE": 0.103, "r²SCAN+rVV10": 0.047}], "agreement": {"margin": 0.02, "r²SCAN+rVV10 against RPBE": {"on_each_member's_sign": {"agree": 4, "disagree": 0}, "on_each_pair's_order": {"agree": 5, "disagree": 0, "too_close_to_tell": 1}, "mean_difference": -0.0415, "mean_absolute_difference_as_percent_of_the_mean_size": 17.5, "mean_absolute_difference_in_changes_between_members_as_percent_of_their_mean_size": 7.3}}}, {"quantity": "adsorption energy, in eV", "methods_and_checks": ["Plane-wave PAW in the DFT code. Sites and paths were searched on a learned potential that was corrected to each member's first method, and were converged in every semilocal one, while any hybrid's values are single points. An adsorption energy is from the clean slab and the free atom, and is negative where the atom binds. Against 26 measured adsorption energies of metal atoms, nearly all on metals, r²SCAN+rVV10's median error is 26% (0.53 eV; always guessing the measured median gives 15%), and it binds too strongly in 21. That misses our mark of 10%."], "members": [{"member": "Co(0001)", "RPBE": -3.428, "r²SCAN+rVV10": -4.087}, {"member": "Co(10-10)", "RPBE": -3.797, "r²SCAN+rVV10": -4.468}, {"member": "fcc Co(100)", "note": "Its own record lists a doubt.", "RPBE": -3.72, "r²SCAN+rVV10": -3.973}, {"member": "fcc Co(111)", "RPBE": -3.508, "r²SCAN+rVV10": -4.304}], "agreement": {"margin": 0.02, "r²SCAN+rVV10 against RPBE": {"on_each_member's_sign": {"agree": 4, "disagree": 0}, "on_each_pair's_order": {"agree": 4, "disagree": 2}, "mean_difference": -0.595, "mean_absolute_difference_as_percent_of_the_mean_size": 16.5, "mean_absolute_difference_in_changes_between_members_as_percent_of_their_mean_size": 124.4}}}]}